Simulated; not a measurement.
{"formula": "Li2InCrO4", "space_group": "I-4m2", "property": "relaxed structure and formation energy", "method": {"name": "r²SCAN+U (U = 1 eV on Cr)", "program": "dft", "known_error": "On oxides and halides with a U in our tests, it missed measured formation enthalpies by 0.03 eV per atom and volumes by 1% on average. Its competing phases and elements may have used any of our builds. Put on one zero, their energies agreed within 0.13 meV per atom in nine of ten, but about one magnetic run in fifty ended in another state."}, "notes": ["A learned potential took the relaxation's first steps, and DFT finished it. No distortion of lower symmetry was looked for, except any that an order of spins or orbitals brings, so the crystal may be unstable against one.", "The hull is built from a list of measured and predicted phases of these elements, in the same method. Most of those were relaxed by a learned potential and then loosely by DFT, which in a few left the potential's cell as it was.", "The energies of the metals with a U, and of O₂, F₂ and Cl₂, each have a shift that is fitted to measured formation enthalpies.", "A label such as Li1 counts that element's sites, in the structure's order.", "The formation energy is relative to bcc Li, tetragonal In, Cr's fitted energy and O₂'s fitted energy.", "Our list of phases has no other structure of this formula, so none was compared.", "Its gap is called direct or indirect in the zone of the magnetic cell, which is twice as large as the crystal's primitive cell and folds its bands.", "In our tests on oxides, the gap in r²SCAN with a U missed measured ones by 0.5 eV on average, and was about as often too wide as too narrow.", "r²SCAN+U can choose the wrong magnetic order, or give one to a crystal that really has none."], "values": {"formation_energy_eV_per_atom": -2.153, "energy_above_hull_meV_per_atom": 64, "band_gap_eV": 2.79, "gap_is_direct": false, "least_direct_gap_eV": 2.82, "density_g_per_cm3": 5.16, "volume_Å3_per_atom": 9.85, "magnetic_order": "antiferromagnetic", "kind_of_order_is_decided_in_this_method": true, "net_moment_μB_per_formula_unit": 0.0, "dimensions_of_bonding": 3, "is_polar": false, "nearest_neighbours_Å": {"Cr–O": 1.99, "Li–O": 2.07, "In–O": 2.09}, "neighbours": {"Li1": "6 O (4 at 2.09 and 2 at 2.37 Å) [LiO₆ octahedron, uneven bonds, angles 82 to 98°]", "Li2": "6 O (4 at 2.07 and 2 at 2.60 Å) [LiO₆ octahedron, uneven bonds]", "In": "6 O (4 at 2.09 and 2 at 2.22 Å) [InO₆ octahedron, angles 82 to 98°]", "Cr": "6 O (2 at 1.99 and 4 at 2.07 Å) [CrO₆ octahedron]", "O1": "3 Li (2 at 2.07 and 1 at 2.37 Å), 2 Cr at 2.07 Å and 1 In at 2.22 Å", "O2": "1 Cr at 1.99 Å, 3 Li (2 at 2.09 and 1 at 2.60 Å) and 2 In at 2.09 Å"}, "shortest_distances_of_other_pairs_Å": {"Li–In": 2.93, "Li–Cr": 2.93, "Li–Li": 3.09, "In–Cr": 3.09}, "lowest_mixture_of_other_formulas": [{"formula": "LiCrO2", "space_group": "R-3m", "share_of_atoms": 0.5, "formation_energy_eV_per_atom": -2.41, "structure_is_from": "the Materials Project"}, {"formula": "LiInO2", "space_group": "I4_1/amd", "share_of_atoms": 0.5, "formation_energy_eV_per_atom": -2.024, "structure_is_from": "the Materials Project"}], "energy_above_that_mixture_meV_per_atom": 64}, "structure": {"cell": {"a": 4.144, "c": 9.179}, "sites": [["Li", "2a", 0, 0, 0], ["Li", "2c", 0, 0.5, 0.25], ["In", "2b", 0, 0, 0.5], ["Cr", "2d", 0, 0.5, 0.75], ["O", "4e", 0, 0, 0.2585], ["O", "4f", 0, 0.5, 0.5335]], "relaxed_in": "r²SCAN+U (U = 1 eV on Cr)", "before_relaxation": {"source": "a calculated one from the Alexandria database", "space_group": "I-4m2", "cell": {"a": 4.207, "c": 9.375}, "sites": [["Li", "2a", 0, 0, 0], ["Li", "2c", 0, 0.5, 0.25], ["In", "2b", 0, 0, 0.5], ["Cr", "2d", 0, 0.5, 0.75], ["O", "4e", 0, 0, 0.2617], ["O", "4f", 0, 0.5, 0.5351]]}}, "notes_on_the_results": {"notes": ["Through its 6 O, Li1 shares edges with 4 Li, 4 In and 4 Cr, and corners with 4 Li (Li–O–Li 163°) and 2 In. Through its 6 O, Li2 shares edges with 4 Li, 4 In and 4 Cr, and corners with 4 Li (Li–O–Li 176°) and 2 Cr. Through its 6 O, In shares edges with 8 Li and 4 Cr, and corners with 2 Li and 4 In (In–O–In 163°). Through its 6 O, Cr shares edges with 8 Li and 4 In, and corners with 2 Li and 4 Cr (Cr–O–Cr 176°).", "Occupations of the d shells' natural orbitals, out of 1 for each spin, with U = 1 eV on Cr: Cr, majority 0.99 × 3, 0.31, 0.28 and minority 0.24, 0.21, 0.10, 0.09 × 2."]}, "run_times": {"relaxation_and_ground_state": ["The learned potential PET-OMat, first guess at the structure, which DFT may not use (8 atoms): 7 s on 4 vCPUs (Intel Xeon).", "r²SCAN+U single point, 8 runs: from 7 s (8 atoms, 75 k-points, light settings) to 28 s (8 atoms, 512 k-points, spin-polarised) on 4 vCPUs (Intel Xeon), summing to 2.0 min.", "r²SCAN+U single point (16 atoms, 240 k-points, spin-polarised): 25 s on 16 vCPUs (Intel Xeon).", "r²SCAN+U relaxation (8 atoms, 128 k-points, spin-polarised, 7 steps): 15 s on 4 vCPUs (Intel Xeon).", "r²SCAN+U relaxation (16 atoms, 60 k-points, spin-polarised, 6 steps): 13 s on 16 vCPUs (Intel Xeon).", "r²SCAN+U single point with band energies, 2 runs (16 atoms, 240 k-points, spin-polarised): 18 s (bands at 21 k-points) and 25 s (bands at 76 k-points) on 16 vCPUs (Intel Xeon).", "Together these used 31 vCPU-minutes."]}}